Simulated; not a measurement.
{"formula": "LiInMo3O8", "space_group": "P3m1", "property": "point defect", "of": {"defect": "V on Li's site"}, "method": {"name": "DD-RSH-CAM supercell at one k-point, with the atoms held where r²SCAN left them after a search in PBEsol, and corrected for its size", "program": "Our DFT code for the hybrid's energies, with VASP 6.6.1 for the search and the defect's orbitals, our DFT code for the band gap and the permittivities, and pydefect 0.10.1 for the correction", "known_error": "Only four levels of V to Ni in semiconductors were checked, which were 0.5 eV from measured ones on average and up to 1.2. Those checks against measurement, and any on this hybrid's levels in the notes, took its energies from VASP, and weren't repeated with our DFT code's, which are used here."}, "notes": ["Charges from +4 to 0 were calculated, in a supercell of 78 atoms whose images lie 9.9 Å apart. There, at one mean-value k-point, away from Γ, VASP relaxed 32 defect structures with PBEsol, and then, with r²SCAN, the best at each charge that the defect held. A relaxation stops, often at its first step in the second functional, once it is predicted to gain under 4 meV more in the first or 8 meV in the second, and that gain is counted. One that runs out of steps may have up to 50 meV left. The size correction (after Kumagai and Oba) uses a static permittivity of 8.5 to 16.1 by axis.", "Only the nearest neighbours are listed, so longer bonds may be left out.", "The remaining notes are on the crystal's structure and ground state.", "The gap in r²SCAN is typically 20 to 30% too narrow, by our tests."], "caution": "Some of these results are doubtful; see the notes after them.", "values": {"host_band_gap_eV": 3.14, "stable_charges": [3, 2, 1, 0], "further_charges_may_be_stable": true, "transition_levels": [{"charges": "+3/+2", "above_valence_band_eV": 0.22, "below_conduction_band_eV": 2.92}, {"charges": "+2/+1", "above_valence_band_eV": 1.79, "below_conduction_band_eV": 1.35}, {"charges": "+1/0", "above_valence_band_eV": 2.55, "below_conduction_band_eV": 0.58}]}, "structure": {"cell": {"a": 5.737, "c": 5.02}, "sites": [["Li", "1a", 0, 0, 0], ["In", "1b", "1/3", "2/3", 0.0331], ["Mo", "3d", 0.813, 0.187, 0.555], ["O", "1a", 0, 0, 0.3604], ["O", "1c", "2/3", "1/3", 0.8352], ["O", "3d", 0.1587, 0.8413, 0.7795], ["O", "3d", 0.5007, 0.4993, 0.3174]], "relaxed_in": "r²SCAN", "starting_structure": "a calculated one from the Materials Project"}, "ground_state": {"method": "r²SCAN", "program": "our DFT code", "energy_above_hull_meV_per_atom": 0, "magnetic_order": "none"}, "notes_on_the_results": {"notes": ["VASP then ran DD-RSH-CAM on six of the defect's structures and on the perfect cell, with the atoms held. Those are the states that were stable in r²SCAN or might become so, with any other spin that lay lowest in PBEsol but that neither of the two could hold, and the hybrid hasn't tested any other charge. The valence-band top is the perfect cell's highest level, moved by r²SCAN's step from its k-point to the true top, and the gap of 3.1 eV is DD-RSH-CAM's by our DFT code. DD-RSH-CAM's share of exact exchange falls from 100% at short range to 16% at long range, which is the inverse of the crystal's electronic permittivity, and is half way between at 0.3 Å. Where a band edge is made of d levels whose shell isn't full, DD-RSH-CAM's gap can be far too wide: by 1 to 3 eV in the monoxides from MnO to NiO (Liu et al., 2020, J. Phys.: Condens. Matter 32, 015502). In our tests it is 0.7 eV too wide in TiO₂, whose shell is empty, and in LiCoO₂, whose cobalt has no moment, it is 6.5 eV where HSE06 gives 4.2. Our DFT code then ran each of VASP's DD-RSH-CAM supercells again, with its own PAW files, starting from VASP's spins, and sought no other spin. The hybrid's energies and forces, the potentials for its size corrections and the perfect cell's levels are all our DFT code's. VASP's runs give only the shapes and heights of the defect's orbitals, which decide whether a state counts, and the atoms' shares of the spin.", "As the Fermi level rises through the gap, the defect's charge goes from +3 to +2, then +1, then 0. (+3/+2) lies 0.22 eV above the valence-band top and 2.92 eV below the conduction-band bottom. (+2/+1) lies 1.79 eV above the valence-band top and 1.35 eV below the conduction-band bottom. (+1/0) lies 2.55 eV above the valence-band top and 0.58 eV below the conduction-band bottom. No negative state was found to be stable in the gap.", "At a charge of +3, with one unpaired electron and 86% of the atoms' spin on one V, it has 4 O at 1.76 to 1.85 Å, where Li had 4 O at 1.81 to 1.93 Å. At a charge of +2, with two unpaired electrons and 96% of the atoms' spin on one V, it has 6 O at 1.98 to 2.10 Å, where Li had 4 O at 1.81 to 1.93 Å (of which 1 O is now 3.40 Å away), and lies 1.5 Å off the site. At a charge of +1, with three unpaired electrons and 78% of the atoms' spin on one V, it has 6 O at 2.03 to 2.10 Å, where Li had 4 O at 1.81 to 1.93 Å (of which 1 O is now 3.42 Å away), and lies 1.5 Å off the site. At a charge of 0, with two unpaired electrons and 81% of the atoms' spin on one V and two Mo, it has 4 O at 1.91 to 1.94 Å, where Li had 4 O at 1.81 to 1.93 Å.", "At a charge of 0, DD-RSH-CAM leaves a force of 1.9 eV/Å, net of any in the perfect cell, on an atom, so that state might gain up to some tenths of an eV by relaxing.", "Where V has a partly filled d or f shell, its levels are less sure, since its structures and spins come from semilocal functionals, and a hybrid too can misplace such a shell. No run was made at a negative charge, since the search stops where PBEsol shows no level of the defect's own for more electrons, so such a state isn't ruled out. That near the valence-band top, and at so high a charge, (+3/+2) may not lie in the gap at all, given the error of the correction for the cell's size.", "In the study in r²SCAN, the last hole at a charge of +3 is bound hardly more deeply, if at all, than one that traps itself in the perfect crystal, which gains 0.43 eV with its self-interaction avoided. So it may belong or pass to the host, and that charge may not be stable."]}, "run_times": {"this_property": ["Our DFT code, r²SCAN DFPT permittivity and Born charges with their ground state (13 atoms, 150 k-points, further k-points of its own for the field's response): 9 s on 16 vCPUs (Intel Xeon).", "Our DFT code, RPA@r²SCAN dielectric matrix at one q-point with its ground state (13 atoms, 9 k-points, 1,284 empty bands, 150 eV screening cutoff): 50 s on 16 vCPUs (Intel Xeon).", "Our DFT code, DD-RSH-CAM single point (13 atoms, 80 k-points): 41 s on 16 vCPUs (Intel Xeon).", "Our DFT code, DD-RSH-CAM's screened stand-in single point with band energies (13 atoms, 80 k-points, bands at 2 k-points): 89 s on 16 vCPUs (Intel Xeon).", "Our DFT code, r²SCAN single point (13 atoms, 80 k-points): 7 s on 4 vCPUs (Intel Xeon).", "Our DFT code, HSE06 single point with band energies (13 atoms, 80 k-points, bands at 2 k-points): 38 s on 16 vCPUs (Intel Xeon).", "Our DFT code, r²SCAN single point with band energies (13 atoms, 150 k-points, bands at 4 k-points): 11 s on 4 vCPUs (Intel Xeon).", "Our DFT code, r²SCAN DFPT Γ-point phonons, permittivity and Born charges with their ground state (13 atoms, 150 k-points, further k-points of its own for the field's response): 49 s on 16 vCPUs (Intel Xeon).", "pydefect, finite-size charge corrections, 37 runs: 2 to 3 s each on 4 vCPUs, summing to 91 s.", "Our DFT code, DD-RSH-CAM single point of a supercell, 7 runs (78 atoms, 1 k-point): from 4.0 min to 32 min (spin-polarised) on 4 vCPUs (Intel Xeon), summing to 98 min.", "Its runs, timed or not, include those on the perfect crystal, and the semilocal search for the defect's structures."]}}